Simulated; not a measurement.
{"formula": "Y3Al5O12", "space_group": "Ia-3d", "property": "the gap in a hybrid whose exact exchange follows the crystal's screening at every distance", "method": {"name": "a range-separated dielectric-dependent hybrid, starting from the crystal as relaxed in r²SCAN", "program": "dft", "run_in": "DD-RSH-CAM with spin–orbit coupling", "in_general": "DD-RSH-CAM (Chen et al., 2018, Phys. Rev. Materials 2, 073803) has full exact exchange at short range, and at long range a share 1/ε∞, by r²SCAN. Elements beyond Ni bring spin–orbit coupling, except beside some lanthanides. Zero-point motion is omitted. On 37 semiconductors without O or Cu, at measured cells, its mean error was 0.16 eV, and plain HSE06's 0.22. Many oxides' gaps are 0.5 to 1 eV too wide. The DFT code gives the permittivity, the screening and the levels. Our own scripts fit the range, and find the band edges, taking levels between the k-mesh's points from a like hybrid of shorter range."}, "notes": ["The DFT code calculated the crystal as relaxed in r²SCAN, with no atom moved, and made its orbitals self-consistent in the dielectric-dependent hybrid DD-RSH-CAM. Here its share of exact exchange falls from 100% at short range to 29.4% at long range, and the rest is PBE's. The share is half way down when two electrons are 0.33 Å apart.", "The share at long range is the inverse of the electronic permittivity, which by perturbation theory in r²SCAN is 3.40."], "structure": {"cell": {"a": 12.01}, "sites": [["Y", "24c", 0.125, 0, 0.25], ["Al", "16a", 0, 0, 0], ["Al", "24d", 0.375, 0, 0.25], ["O", "96h", 0.0307, 0.0504, 0.6489]], "relaxed_in": "r²SCAN", "starting_structure": "a measured one from the Crystallography Open Database"}, "values": {"band_gap_by_DD-RSH-CAM_in_eV": 8.09, "excess_of_the_least_direct_gap_over_the_band_gap_by_DD-RSH-CAM_in_eV": 0, "electronic_permittivity_by_r²SCAN": 3.4, "inverse_range_of_the_screening_in_Å⁻¹": 1.43}, "notes_on_the_results": {"notes": ["The inverse range, μ = 1.43 Å⁻¹, is fitted to the screening, as calculated at 1960 wavevectors in the random-phase approximation on r²SCAN's bands.", "Band gap in DD-RSH-CAM, with spin–orbit coupling: 8.09 eV, direct, at Γ. Without the coupling the band gap is 8.11 eV."]}, "run_times": {"this_calculation": ["r²SCAN DFPT permittivity and Born charges with their ground state (80 atoms, 3×3×3 k-mesh, further k-points of its own for the field's response): 52 s on 16 vCPUs (Intel Xeon).", "RPA@r²SCAN dielectric matrix at one q-point with its ground state (80 atoms, 1 k-point, 3,614 empty bands, 100 eV screening cutoff): 3.1 min on 16 vCPUs (AMD EPYC).", "DD-RSH-CAM single point (80 atoms, 2×2×2 k-mesh): 2.1 min on 16 vCPUs (AMD EPYC).", "DD-RSH-CAM's screened stand-in single point with band energies (80 atoms, 2×2×2 k-mesh, bands at 1 k-point): 2.2 min on 32 vCPUs (AMD EPYC).", "r²SCAN+SOC single point with band energies (80 atoms, 2×2×2 k-mesh, with a search for the band edges over many further k-points): 34 s on 16 vCPUs (AMD EPYC).", "DD-RSH-CAM+SOC single point (80 atoms, 2×2×2 k-mesh): 70 min on 32 vCPUs (Intel Xeon).", "Together these used 40 vCPU-hours."]}}